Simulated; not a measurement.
{"formula": "RbTlMgCl4", "space_group": "P2_1/m", "property": "spin–orbit splittings at the band edges", "method": {"name": "r²SCAN with spin–orbit coupling", "program": "dft", "known_error": "In our tests on 11 semiconductors with no atom heavier than tellurium, r²SCAN's split-off energies were typically 5% under the measured ones (in Carrier and Wei, arXiv:cond-mat/0403409), while its gaps are usually too narrow, and its spin splittings have had only one test against measurement (Sakano et al., arXiv:1205.3005)."}, "notes": ["The bands, and so the gap, were made self-consistent with spin–orbit coupling, with no atom moved.", "The crystal has an inversion, which with time reversal keeps every level twofold, so no band's spins are split.", "Coordinates of k are in the reciprocal axes of the conventional cell.", "The remaining notes are on the crystal's structure and ground state.", "Without spin–orbit coupling, the gap in r²SCAN+rVV10 of a halide of Tl or Pb is typically about 10% too narrow.", "With spin–orbit coupling a gap in r²SCAN+rVV10 is usually too narrow, so it needn't be nearer the real one than the gap without."], "values": {"r²SCAN_gap_without_the_coupling_eV": 4.32, "r²SCAN_gap_with_the_coupling_eV": 3.99, "valence_top_at": "near k = (0.5, 0.17, 0)", "conduction_bottom_at": "near k = (0.5, 0.27, 0)", "valence_spin_splitting_meV": 0, "valence_spin_splitting_coefficient_α_eV_Å": 0, "conduction_spin_splitting_meV": 0, "conduction_spin_splitting_coefficient_α_eV_Å": 0}, "structure": {"cell": {"a": 6.645, "b": 7.068, "c": 9.456, "beta": 111.52}, "sites": [["Rb", "2e", 0.1725, 0.25, 0.4102], ["Tl", "2e", 0.3265, 0.25, 0.9797], ["Mg", "2e", 0.705, 0.25, 0.7849], ["Cl", "2e", 0.8846, 0.25, 0.0489], ["Cl", "2e", 0.941, 0.25, 0.6573], ["Cl", "4f", 0.524, 0.4914, 0.2823]], "relaxed_in": "r²SCAN+rVV10", "starting_structure": "a calculated one from the Alexandria database"}, "ground_state": {"method": "r²SCAN+rVV10", "program": "dft", "energy_above_hull_meV_per_atom": 55, "magnetic_order": "none"}, "notes_on_the_results": {"notes": ["Without the coupling, neither edge is a threefold level that lies clear of the other bands, so no split-off energy is given."]}, "run_times": {"this_property": ["r²SCAN single point, 2 runs (14 atoms): 22 s (24 k-points) and 46 s (96 k-points) on 4 vCPUs (Intel Xeon).", "r²SCAN single point with band energies, 2 runs (14 atoms, 24 k-points): 11 s (bands at 85 k-points) and 13 s (bands at 64 k-points) on 16 vCPUs (Intel Xeon).", "r²SCAN single point with band energies (14 atoms, 24 k-points, bands at 17 k-points): 15 s on 4 vCPUs (Intel Xeon).", "r²SCAN+SOC single point with band energies (14 atoms, 24 k-points, with a search for the band edges over many further k-points): 9 s on 16 vCPUs (AMD EPYC).", "Together these used 14 vCPU-minutes."]}}